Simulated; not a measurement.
{"formula": "C13H9FN2O4", "space_group": "P2_1", "property": "electric field gradients and quadrupole couplings", "method": {"name": "r²SCAN+rVV10", "program": "dft", "known_error": "In our tests on 74 crystals, 83 quadrupole couplings of various elements lay typically 10% from the measured ones, and within 25% four times in five, though small ones can be far off."}, "notes": ["The gradients are for atoms at rest. Vzz is the tensor's principal value of largest size. A coupling is the size of eQVzz/h, for the isotope's tabulated quadrupole moment Q (Stone, IAEA, INDC(NDS)-0833, 2021). A site's number counts its element's sites in the structure's order.", "Our tests had no ²H, and no ¹⁴N in a molecule. Where water or a CH₃, NH₃ or NH₄ group turns, a measured coupling is an average, and can be far smaller.", "The remaining notes are on the crystal's structure and ground state.", "In a crystal of molecules, the gap in r²SCAN+rVV10 was typically 35 to 45% narrower than by G₀W₀ in our tests."], "caution": "Some of these results are doubtful; see the notes after them.", "structure": {"cell": {"a": 7.002, "b": 5.089, "c": 15.743, "beta": 100.83}, "sites": [["C", "2a", 0.049, 0, 0.1677], ["C", "2a", 0.1, 0.635, 0.3837], ["C", "2a", 0.1206, 0.6719, 0.8612], ["C", "2a", 0.1452, 0.497, 0.7271], ["C", "2a", 0.1623, 0.7188, 0.2979], ["C", "2a", 0.1648, 0.8246, 0.9348], ["C", "2a", 0.2346, 0.6742, 0.7979], ["C", "2a", 0.3058, 0.992, 0.4585], ["C", "2a", 0.3295, 0.9842, 0.9431], ["C", "2a", 0.37, 0.816, 0.3166], ["C", "2a", 0.3878, 0.0455, 0.379], ["C", "2a", 0.3977, 0.8321, 0.8054], ["C", "2a", 0.4439, 0.9888, 0.8793], ["H", "2a", 0.0758, 0.8231, 0.984], ["H", "2a", 0.1174, 0.7567, 0.5091], ["H", "2a", 0.3094, 0.2159, 0.3479], ["H", "2a", 0.3687, 0.1058, 1.0003], ["H", "2a", 0.4136, 0.8707, 0.2562], ["H", "2a", 0.4633, 0.6564, 0.3461], ["H", "2a", 0.4295, 0.6158, 0.1129], ["H", "2a", 0.4854, 0.8362, 0.7557], ["H", "2a", 0.4605, 0.6005, 0.6003], ["O", "2a", 0.0095, 0.4339, 0.388], ["O", "2a", 0.1814, 0.9489, 0.1309], ["O", "2a", 0.2006, 0.4365, 0.6618], ["O", "2a", 0.3511, 0.1151, 0.5252], ["N", "2a", 0.0281, 0.9028, 0.2494], ["N", "2a", 0.1698, 0.7899, 0.4537], ["F", "2a", 0.1554, 0.4912, 0.2479]], "relaxed_in": "r²SCAN+rVV10", "starting_structure": "a measured one from the Crystallography Open Database"}, "values": {"sites": {"C1": {"Vzz_1e21_V_per_m2": 3.47, "asymmetry": 0.83}, "C2": {"Vzz_1e21_V_per_m2": 3.41, "asymmetry": 0.46}, "C3": {"Vzz_1e21_V_per_m2": 2.41, "asymmetry": 0.64}, "C4": {"Vzz_1e21_V_per_m2": 3.36, "asymmetry": 0.92}, "C5": {"Vzz_1e21_V_per_m2": 4.48, "asymmetry": 0.9}, "C6": {"Vzz_1e21_V_per_m2": 3.39, "asymmetry": 0.09}, "C7": {"Vzz_1e21_V_per_m2": 2.4, "asymmetry": 0.63}, "C8": {"Vzz_1e21_V_per_m2": 3.89, "asymmetry": 0.82}, "C9": {"Vzz_1e21_V_per_m2": 3.42, "asymmetry": 0.05}, "C10": {"Vzz_1e21_V_per_m2": -1.33, "asymmetry": 1.0}, "C11": {"Vzz_1e21_V_per_m2": -1.08, "asymmetry": 0.86}, "C12": {"Vzz_1e21_V_per_m2": 3.33, "asymmetry": 0.07}, "C13": {"Vzz_1e21_V_per_m2": 3.44, "asymmetry": 0.09}, "H1": {"Vzz_1e21_V_per_m2": 2.86, "asymmetry": 0.03, "isotope": "2H", "quadrupole_coupling_size_MHz": 0.198, "highest_NQR_line_MHz": 0.15}, "H2": {"Vzz_1e21_V_per_m2": 3.23, "asymmetry": 0.16, "isotope": "2H", "quadrupole_coupling_size_MHz": 0.223, "highest_NQR_line_MHz": 0.176}, "H3": {"Vzz_1e21_V_per_m2": 2.74, "asymmetry": 0.03, "isotope": "2H", "quadrupole_coupling_size_MHz": 0.189, "highest_NQR_line_MHz": 0.144}, "H4": {"Vzz_1e21_V_per_m2": 2.84, "asymmetry": 0.04, "isotope": "2H", "quadrupole_coupling_size_MHz": 0.196, "highest_NQR_line_MHz": 0.149}, "H5": {"Vzz_1e21_V_per_m2": 2.76, "asymmetry": 0.02, "isotope": "2H", "quadrupole_coupling_size_MHz": 0.191, "highest_NQR_line_MHz": 0.144}, "H6": {"Vzz_1e21_V_per_m2": 2.67, "asymmetry": 0.02, "isotope": "2H", "quadrupole_coupling_size_MHz": 0.184, "highest_NQR_line_MHz": 0.139}, "H7": {"Vzz_1e21_V_per_m2": 2.77, "asymmetry": 0.05, "isotope": "2H", "quadrupole_coupling_size_MHz": 0.191, "highest_NQR_line_MHz": 0.146}, "H8": {"Vzz_1e21_V_per_m2": 2.9, "asymmetry": 0.04, "isotope": "2H", "quadrupole_coupling_size_MHz": 0.2, "highest_NQR_line_MHz": 0.152}, "H9": {"Vzz_1e21_V_per_m2": 2.77, "asymmetry": 0.04, "isotope": "2H", "quadrupole_coupling_size_MHz": 0.191, "highest_NQR_line_MHz": 0.145}, "O1": {"Vzz_1e21_V_per_m2": -15.1, "asymmetry": 0.06, "isotope": "17O", "quadrupole_coupling_size_MHz": 9.37, "highest_NQR_line_MHz": 2.81}, "O2": {"Vzz_1e21_V_per_m2": -16.0, "asymmetry": 0.08, "isotope": "17O", "quadrupole_coupling_size_MHz": 9.92, "highest_NQR_line_MHz": 2.97}, "O3": {"Vzz_1e21_V_per_m2": -15.3, "asymmetry": 0.13, "isotope": "17O", "quadrupole_coupling_size_MHz": 9.45, "highest_NQR_line_MHz": 2.83}, "O4": {"Vzz_1e21_V_per_m2": -15.9, "asymmetry": 0.05, "isotope": "17O", "quadrupole_coupling_size_MHz": 9.85, "highest_NQR_line_MHz": 2.95}, "N1": {"Vzz_1e21_V_per_m2": -7.84, "asymmetry": 0.27, "Vzz_axis": "at 90° to its shortest bond (to C)", "isotope": "14N", "quadrupole_coupling_size_MHz": 3.88, "highest_NQR_line_MHz": 3.17}, "N2": {"Vzz_1e21_V_per_m2": -6.22, "asymmetry": 0.23, "Vzz_axis": "at 90° to the line to its nearest atom, an H", "isotope": "14N", "quadrupole_coupling_size_MHz": 3.08, "highest_NQR_line_MHz": 2.49}, "F": {"Vzz_1e21_V_per_m2": 28.2, "asymmetry": 0.05}}}, "ground_state": {"method": "r²SCAN+rVV10", "program": "dft", "energy_above_hull_meV_per_atom": 237, "magnetic_order": "none"}, "notes_on_the_results": {"notes": ["By Löwdin's projections, N1's p orbital along the axis of Vzz holds 1.57 electrons, and the two across it 1.19 each on average; N2's p orbital along the axis of Vzz holds 1.55 electrons, and the two across it 1.25 each on average. These counts move charge from anions to cations, so they compare only between sites with like neighbours, and to about 0.03 electron. In our tests such counts followed large changes of a gradient, but not always those of about 10%.", "Where the asymmetry is near 1, Vzz's sign and axis say little."]}, "run_times": {"this_property": ["r²SCAN+rVV10 single point with electric field gradients (58 atoms, 80 k-points): 28 s on 16 vCPUs (AMD EPYC).", "r²SCAN+rVV10 single point (58 atoms, 80 k-points): 52 s on 16 vCPUs (AMD EPYC).", "Together these used 21 vCPU-minutes."]}}